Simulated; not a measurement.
{"formula": "GdNi2Ga3", "space_group": "P6/mmm", "property": "optical response and colour of a metal", "method": {"name": "r²SCAN", "program": "dft", "known_error": "In our tests on 21 metals, its reflectance near 633 nm missed the measured one by 4 percentage points in the median, but by 19 to 28 in copper, TiN and AuAl₂, and in an earlier test by 38 in VN."}, "notes": ["The spectrum is that of independent particles, without local fields or spin–orbit coupling. The free electrons' damping isn't calculated, but taken as 0.1 eV. The transitions between bands are smeared by 0.1 eV, and their lifetimes, which would smooth peaks and dips, are left out.", "A reflectance is a flat surface's at normal incidence, and the colour is that of its mirror reflection in daylight. They and ε are means over polarisations. The film is free-standing and has that mean ε, and the sunlight is AM1.5G. The sphere is far smaller than the wavelength, and a value for a range is a mean over photon energy.", "The lowest plasmon is taken as the first energy at which ε₁ rises through zero with an ε₂ under 2, or under 5 if that zero is sharp. The strongest peak of energy loss can lie far higher. Over 8 eV ε₁ often grazes zero, so the plasmon can be many eV wide, and another zero could have counted. Its energy hasn't been tested against measurement.", "The remaining notes are on the crystal's structure and ground state.", "r²SCAN can choose the wrong magnetic order in a metal."], "caution": "Some of these results are doubtful; see the notes after them.", "structure": {"cell": {"a": 5.206, "c": 3.97}, "sites": [["Gd", "1a", 0, 0, 0], ["Ni", "2c", "1/3", "2/3", 0], ["Ga", "3g", 0.5, 0, 0.5]], "relaxed_in": "r²SCAN", "starting_structure": "a calculated one from the Open Quantum Materials Database"}, "values": {"unscreened_plasma_energy_of_free_electrons_eV": 4.65, "least_unscreened_plasma_energy_over_polarisations_eV": 4.21, "polarisation_of_plasmon_and_onset": "along c", "lowest_plasmon_eV": 15.1, "interband_onset_eV": null, "reflectance_percent": {"450 nm": 44, "550 nm": 43, "633 nm": 52, "650 nm": 53}, "permittivity_at_633_nm": {"ε1": -1.1, "ε2": 17}, "interband_ε2": {"0.5 eV": 68, "0.75 eV": 19, "1 eV": 13, "1.25 eV": 11, "1.5 eV": 13, "2 eV": 15, "3 eV": 13, "5 eV": 9.6}, "plasmonic_quality_−ε1/ε2_at_633_nm": 0.07, "colour_CIELAB": {"L*": 73, "a*": 5, "b*": 1, "C*": 5}, "sunlight_absorbed_by_an_opaque_piece_percent": 45, "daylight_through_a_10_nm_film_percent": 33, "width_of_hyperbolic_range_eV": 0.0, "absorption_of_a_small_sphere_in_water_um2_per_um3": {"400 to 700 nm": 16, "700 to 1350 nm": 8.2}, "mean_interband_ε2_from_800_to_2500_nm": 19}, "ground_state": {"method": "r²SCAN", "program": "dft", "energy_above_hull_meV_per_atom": 8, "magnetic_order": "antiferromagnetic"}, "notes_on_the_results": {"notes": ["The free electrons' plasma energy is 4.65 eV (4.5 across c and 4.9 along c). The plasmon is given for light polarised along c, where the crystal conducts best. That polarisation's ε₁ first rises through zero at 1.27 eV, but with an ε₂ of 8.4 that is too damped to count as a plasmon. The lowest zero that is sharp, or has little loss, is the plasmon at 15.10 eV.", "Up to 8 eV, the mean ε₂ of the transitions between bands has a local peak of 20 at 1.8 eV. For light polarised along c, the ε₂ of the transitions between bands is already over 1 at 0.3 eV, the lowest energy that is looked at, so no onset is given. A clear window, in which it stays under 1 just above the plasmon, is looked for only where the plasmon lies under 5 eV.", "At 633 nm, depending on the polarisation, it reflects 49% across c and 57% along c, a contrast of 8 points.", "Between 0.5 and 5 eV, a small sphere of it in water absorbs with its most prominent peak at 1.26 eV, where its cross-section for each volume is 11 μm² per μm³ and ε is −0.38 + 8.3i for the polarisation that absorbs most. By 5 eV that cross-section has risen further, to 50. The sphere's plasmon needs ε₁ near −3.5 and a small ε₂.", "From 2.04 eV to 2.48 eV, ε₁ is negative for one polarisation and positive for another, and that is the widest of several such stretches. But to count as hyperbolic it has to be larger in size than ε₂ in both, and no such range is 0.05 eV wide. Within that stretch it comes nearest at 2.13 eV, where ε is 1.4 + 11i across c and −2.3 + 17i along c.", "These are the figures of the magnetic order that is given, and can change much with that order. The plasma energy and colour can be far off if the moments are false. Its magnetic order, with its orbitals, has less symmetry than the structure, and so adds to any difference between polarisations. Domains, or warmth, would average that part out. r²SCAN misplaces the f levels of Gd, so the transitions from or to them are unreliable."]}, "run_times": {"this_property": ["r²SCAN single point with independent-particle optics (12 atoms, 650 k-points, 196 bands, k·p interpolation between the k-points, spin-polarised): 3.1 min on 16 vCPUs (Intel Xeon)."]}}